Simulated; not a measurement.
{"formula": "CrTa2O5N", "space_group": "P2_1", "property": "refractive index and optical absorption", "method": {"name": "r²SCAN+U by independent particles, moved to HSE06's gap, without excitons, local fields, phonons or spin–orbit coupling", "program": "dft", "known_error": "We have no test on magnets, and in our tests on 54 other crystals with direct gaps over 1.2 eV, it missed the refractive index measured below the gap by 3% on average."}, "notes": ["In a magnet one shift for all transitions is crude, and those within an ion's own shell, which colour many such crystals, are missing.", "The onsets share the error of HSE06's gap. In our tests on 44 magnetic insulators of 3d metals, HSE06 missed the measured gap, mostly an edge of absorption, by 0.7 eV on average, and was usually too wide.", "The remaining notes are on the crystal's structure and ground state.", "In our tests on oxides, the gap in r²SCAN with a U missed measured ones by 0.5 eV on average, and was about as often too wide as too narrow.", "r²SCAN+U can choose the wrong magnetic order, or give one to a crystal that really has none."], "values": {"refractive_index_at_long_wavelengths": 2.38, "electronic_permittivity": 5.65, "refractive_index_at_589_nm": 2.48, "refractive_index_at_589_nm_by_polarisation": {"along a": 2.42, "along b": 2.5, "along c": 2.53}, "birefringence_at_long_wavelengths": 0.112, "birefringence_at_589_nm": 0.116, "abbe_number": 17, "onset_of_direct_absorption_at_1_per_μm_eV": 3.29, "onset_above_band_gap_eV": 0.42, "onset_of_direct_absorption_at_10_per_μm_eV": 3.69, "direct_absorption_at_589_nm_per_μm": 0, "efficiency_of_an_ideal_solar_cell_0.5_μm_thick_by_direct_absorption_percent": 2.4}, "structure": {"cell": {"a": 4.703, "b": 4.696, "c": 9.168, "beta": 90.42}, "sites": [["Cr", "2a", 0.2473, 0, 0.2527], ["Ta", "2a", 0.2314, 0.0051, 0.9335], ["Ta", "2a", 0.2538, 0.9905, 0.5895], ["O", "2a", 0.0518, 0.1955, 0.4204], ["O", "2a", 0.0604, 0.1969, 0.7462], ["O", "2a", 0.4467, 0.8004, 0.422], ["O", "2a", 0.4472, 0.8071, 0.0867], ["O", "2a", 0.4533, 0.8026, 0.7431], ["N", "2a", 0.0523, 0.2012, 0.0888]], "relaxed_in": "r²SCAN+U (U = 1 eV on Cr)", "starting_structure": "a calculated one from the Alexandria database"}, "ground_state": {"method": "r²SCAN+U", "program": "dft", "energy_above_hull_meV_per_atom": 47, "magnetic_order": "antiferromagnetic"}, "notes_on_the_results": {"notes": ["Every transition is moved up by 0.95 eV, which makes the least direct gap 2.96 eV, as in HSE06. The band gap in HSE06 is 2.88 eV, and without phonons nothing is absorbed between the two.", "The transition across r²SCAN+U's least direct gap, at Γ, is weak: its Kane energy 2|p|²/m is 0.01 eV, as a mean over polarisations. The first transition at that point whose mean Kane energy is 1 eV or more lies 2.29 eV higher.", "Direct absorption that is under 1 per μm, but can still matter in a thick piece, begins at the least direct gap of 2.96 eV.", "Some polarisation reaches 1 per μm at 3.28 eV, and at 3.43 eV all of them do, a spread of 0.15 eV. The first polarisation lies along b and the last at 24° from c, 90° apart.", "Up to 10 eV, the mean ε₂, smoothed by 0.1 eV, has a peak of 7.5 at 6.6 eV.", "Sunlight (AM1.5G) offers 2.6 mA/cm² above the band gap of 2.88 eV, of which a film 500 nm thick on a mirror, with no reflection at its front, absorbs 1.0 by direct transitions. With only the radiative loss of a perfect absorber with that gap, a film's efficiency would be 2.4%.", "The remaining notes are on the crystal's structure and ground state.", "Another structure of this formula, one from the Materials Project in space group Pmn2_1, lies 6 meV per atom below the crystal."]}, "run_times": {"this_property": ["HSE06 single point with band energies (18 atoms, 50 k-points, bands at 9 k-points, spin-polarised): 93 s on 16 vCPUs (Intel Xeon).", "r²SCAN+U single point with independent-particle optics (18 atoms, 180 k-points, 90-point k-mesh for the optics, 153 bands, k·p interpolation between the k-points, spin-polarised): 2.5 min on 16 vCPUs (Intel Xeon).", "r²SCAN+U single point with independent-particle optics (18 atoms, 180 k-points, 1 k-point for the optics, 55 empty bands, spin-polarised): 2.2 min on 16 vCPUs (Intel Xeon).", "Together these used 99 vCPU-minutes."]}}